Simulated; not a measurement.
{"formula": "C2H8AgClN2O4", "space_group": "P2_1/c", "property": "relaxed structure and formation energy", "method": {"name": "r²SCAN+rVV10", "program": "dft", "known_error": "On molecular and organic crystals with hydrogen in our tests, none with a Hubbard U, it put 14 formation energies 0.1 eV per atom below their measured enthalpies, and made volumes 5% too small, on average. Its competing phases and elements may have used any of our builds. Put on one zero, their energies agreed within 0.13 meV per atom in nine of ten, but about one magnetic run in fifty ended in another state."}, "notes": ["The hull is built from a list of measured and predicted phases of these elements, in the same method. Most of those were relaxed by a learned potential and then loosely by DFT, which in a few left the potential's cell as it was.", "In our tests the cohesive energies of 22 transition metals missed by 0.4 eV per atom on average, and a compound carries its elements' errors in proportion.", "The formation energy leaves out zero-point energy, which matters with so much hydrogen, and in our tests those of compounds rich in N–H bonds lay 0.06 to 0.19 eV per atom below their measured enthalpies.", "An organic compound can lie far above the hull and still keep, since its bonds change only over high barriers.", "The groups are judged by their atoms' distances, and leave out bonds to metals.", "A label such as C1 counts that element's sites, in the structure's order.", "The formation energy is relative to fcc Ag, graphite, O₂ molecules, N₂ molecules, H₂ molecules and Cl₂ molecules.", "Our list of phases has no other structure of this formula, so none was compared.", "r²SCAN+rVV10 puts Cu's and Ag's filled d levels too high, so such a compound's gap is typically 0.6 to 1.1 eV too narrow, and can close."], "structure": {"cell": {"a": 8.41, "b": 9.639, "c": 9.71, "beta": 124.12}, "sites": [["Ag", "4e", 0.1829, 0.0846, 0.1202], ["C", "4e", 0.3488, 0.1659, 0.9166], ["C", "4e", 0.3647, 0.1874, 0.477], ["O", "4e", 0.0525, 0.6518, 0.9652], ["O", "4e", 0.1836, 0.7048, 0.2481], ["O", "4e", 0.3004, 0.6804, 0.6065], ["O", "4e", 0.3696, 0.5813, 0.1742], ["N", "4e", 0.1852, 0.0903, 0.8996], ["N", "4e", 0.2037, 0.0992, 0.3512], ["H", "4e", 0.06, 0.1295, 0.801], ["H", "4e", 0.078, 0.1367, 0.3296], ["H", "4e", 0.1907, 0.5102, 0.3696], ["H", "4e", 0.219, 0.0043, 0.4033], ["H", "4e", 0.336, 0.1652, 0.798], ["H", "4e", 0.371, 0.1875, 0.5928], ["H", "4e", 0.4801, 0.1113, 0.0077], ["H", "4e", 0.4983, 0.1428, 0.5037], ["Cl", "4e", 0.2271, 0.6897, 0.1226]], "relaxed_in": "r²SCAN+rVV10", "before_relaxation": {"source": "a measured one from the Crystallography Open Database", "space_group": "P2_1/c", "cell": {"a": 8.676, "b": 9.869, "c": 9.881, "beta": 123.68}, "sites": [["Ag", "4e", 0.1932, 0.0916, 0.1248], ["C", "4e", 0.3492, 0.1687, 0.9224], ["C", "4e", 0.3621, 0.1871, 0.4752], ["O", "4e", 0.0573, 0.6551, 0.9608], ["O", "4e", 0.1735, 0.6937, 0.235], ["O", "4e", 0.2814, 0.6807, 0.6055], ["O", "4e", 0.3574, 0.5924, 0.1601], ["N", "4e", 0.193, 0.0949, 0.9071], ["N", "4e", 0.2104, 0.1016, 0.3503], ["H", "4e", 0.092, 0.136, 0.825], ["H", "4e", 0.105, 0.134, 0.329], ["H", "4e", 0.193, 0.506, 0.385], ["H", "4e", 0.225, 0.026, 0.381], ["H", "4e", 0.341, 0.179, 0.828], ["H", "4e", 0.357, 0.199, 0.557], ["H", "4e", 0.457, 0.125, 0], ["H", "4e", 0.468, 0.154, 0.495], ["Cl", "4e", 0.2169, 0.6906, 0.1147]]}}, "values": {"formation_energy_eV_per_atom": -0.232, "energy_above_hull_meV_per_atom": 617, "cohesive_energy_eV_per_atom": 3.54, "band_gap_eV": 3.99, "gap_is_direct": false, "least_direct_gap_eV": 4.07, "density_g_per_cm3": 2.73, "volume_Å3_per_atom": 9.05, "magnetic_order": "none", "covalent_groups_of_non_metals_per_formula_unit": {"C2H8N2": 1, "ClO4": 1}, "dimensions_of_bonding": 2, "is_polar": false, "nearest_neighbours_Å": {"N–H": 1.02, "C–H": 1.09, "O–Cl": 1.44, "Ag–N": 2.15}, "neighbours": {"Ag": "2 N at 2.15 Å (173° apart), 3 O (1 at 2.77, 1 at 3.04 and 1 at 3.12 Å) and 1 Ag at 3.08 Å [1 more O at 3.49 Å]", "C1 and C2": "2 H at 1.09 to 1.10 Å (108° apart), 1 N at 1.48 Å and 1 C at 1.51 Å (N–C–C 112°)", "O1, O2 and O4": "1 Cl at 1.45 to 1.46 Å", "O3": "1 Cl at 1.44 Å and 1 Ag at 2.77 Å (Cl–O–Ag 128°)", "N1 and N2": "2 H at 1.02 Å (104 to 106° apart), 1 C at 1.48 Å and 1 Ag at 2.15 Å (C–N–Ag 114 to 115°)", "H1 and H3": "1 N at 1.02 Å, facing 1 O at 2.20 to 2.21 Å (N–H···O 132 to 166°)", "H2": "1 N at 1.02 Å, facing 1 O at 2.00 Å (N–H···O 172°)", "H4": "1 N at 1.02 Å, facing 1 O at 2.34 Å (N–H···O 136°)", "H5, H6, H7 and H8": "1 C at 1.09 to 1.10 Å", "Cl": "4 O (1 at 1.44, 2 at 1.45 and 1 at 1.46 Å)"}, "shortest_distances_of_other_pairs_Å": {"Ag–C": 3.06}, "lowest_mixture_of_other_formulas": [{"formula": "NH4HCO3", "space_group": "Pccn", "share_of_atoms": 0.417, "formation_energy_eV_per_atom": -0.965, "structure_is_from": "the Materials Project"}, {"formula": "NH4Cl", "space_group": "P-43m", "share_of_atoms": 0.333, "formation_energy_eV_per_atom": -0.706, "structure_is_from": "the Materials Project"}, {"formula": "CO2", "space_group": "Pa-3", "share_of_atoms": 0.125, "formation_energy_eV_per_atom": -1.384, "structure_is_from": "the Materials Project"}, {"formula": "C3H3O3N3", "space_group": "C2/c", "share_of_atoms": 0.056, "formation_energy_eV_per_atom": -0.711, "structure_is_from": "the Materials Project"}, {"formula": "Ag", "share_of_atoms": 0.056}, {"formula": "C", "share_of_atoms": 0.014}], "energy_above_that_mixture_meV_per_atom": 617}, "measured": ["Measured at an unlisted temperature: a = 8.676 Å, b = 9.869 Å, c = 9.881 Å and β = 123.68° (Zhu et al., Zeitschrift für Kristallographie - New Crystal Structures 218, 307, 2003; COD 8100373). The relaxed volume is 7.4% smaller. In the measured cell, the relaxed fractional coordinates put every atom but H within 0.17 Å of its measured place, and every H within 0.34 Å. A measured place of H is often rough, above all where it was found with X-rays, which hardly see H and put it too near the atom that it is bonded to. One Cl atom's 4 nearest O in the measured crystal lie at a mean of 1.42 Å, and in the relaxed one the same atoms lie at a mean of 1.45 Å. Either the calculation or the measurement may be at fault, since published coordinates are often much less sure than the cell.", "Measured: volume 9.78 Å³/atom (293 K, diffraction)."], "notes_on_the_results": {"notes": ["DFT reaches this structure both by itself and after a learned potential has taken the relaxation's first steps. No distortion of lower symmetry was looked for, except any that an order of spins or orbitals brings, so the crystal may be unstable against one.", "Its volume ends 7% smaller than in the measured structure from which it began. The calculation leaves out thermal and zero-point expansion.", "Through its 3 O and 2 N, Ag shares corners with 3 Cl. Through its 4 O, Cl shares corners with 3 Ag. That count leaves out C.", "The strongest bonds, judged by their lengths, form layers and separate ClO₄ groups, and the shortest contact between those is O–H at 2.00 Å. Between atoms other than H it is Ag–O at 2.77 Å.", "No moments survive from a start with parallel spins.", "The band gap is indirect, from Γ to the zone-boundary point k = (0.5, 0, 0). The least direct gap lies at Γ. Here k is in the reciprocal axes of the conventional cell."]}, "run_times": {"relaxation_and_ground_state": ["The learned potential PET-MAD, first guess at the structure, which DFT may not use (72 atoms): 40 s on 4 vCPUs (Intel Xeon).", "r²SCAN+rVV10 single point, 2 runs (72 atoms, 16 k-points, spin-polarised): 13 to 14 s each on 16 vCPUs (AMD EPYC).", "r²SCAN+rVV10 relaxation, 4 runs (72 atoms): from 23 s (8 k-points, 5 steps) to 45 s (16 k-points, 11 steps) on 16 vCPUs (AMD EPYC), summing to 2.0 min.", "r²SCAN+rVV10 single point with band energies, 3 runs (72 atoms, 16 k-points): from 17 s (bands at 10 k-points) to 34 s (bands at 69 k-points) on 16 vCPUs (AMD EPYC), summing to 69 s.", "Together these used 61 vCPU-minutes."]}}